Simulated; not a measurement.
{"formula": "La2GeS5", "space_group": "Pbam", "property": "electric field gradients and quadrupole couplings", "method": {"name": "r²SCAN", "program": "dft", "known_error": "In our tests on 74 crystals, 83 quadrupole couplings of various elements lay typically 10% from the measured ones, and within 25% four times in five, though small ones can be far off."}, "notes": ["The gradients are for atoms at rest. Vzz is the tensor's principal value of largest size. A coupling is the size of eQVzz/h, for the isotope's tabulated quadrupole moment Q (Stone, IAEA, INDC(NDS)-0833, 2021). A site's number counts its element's sites in the structure's order."], "caution": "Some of these results are doubtful; see the notes after them.", "structure": {"cell": {"a": 8.007, "b": 11.087, "c": 3.938}, "sites": [["La", "4g", 0.0925, 0.3294, 0], ["Ge", "2b", 0, 0, 0.5], ["S", "2d", 0, 0.5, 0.5], ["S", "4g", 0.1824, 0.0607, 0], ["S", "4h", 0.1249, 0.8031, 0.5]], "relaxed_in": "r²SCAN", "starting_structure": "a guess, made by putting other elements into another crystal's structure, and relaxing or resizing it with learned potentials"}, "values": {"sites": {"La": {"Vzz_1e21_V_per_m2": 5.73, "asymmetry": 0.31, "Vzz_axis": "at 78° to its shortest bond (to S)", "isotope": "139La", "quadrupole_coupling_size_MHz": 28.6, "highest_NQR_line_MHz": 6.06}, "Ge": {"Vzz_1e21_V_per_m2": -3.96, "asymmetry": 0.4, "isotope": "73Ge", "quadrupole_coupling_size_MHz": 18.8, "highest_NQR_line_MHz": 3.09}, "S1": {"Vzz_1e21_V_per_m2": 1.81, "asymmetry": 0.81, "isotope": "33S", "quadrupole_coupling_size_MHz": 3.03, "highest_NQR_line_MHz": 1.68}, "S2": {"Vzz_1e21_V_per_m2": 10.2, "asymmetry": 0.83, "isotope": "33S", "quadrupole_coupling_size_MHz": 17.1, "highest_NQR_line_MHz": 9.5}, "S3": {"Vzz_1e21_V_per_m2": 8.51, "asymmetry": 0.24, "isotope": "33S", "quadrupole_coupling_size_MHz": 14.3, "highest_NQR_line_MHz": 7.21}}}, "ground_state": {"method": "r²SCAN", "program": "dft", "energy_above_hull_meV_per_atom": 120, "magnetic_order": "none"}, "notes_on_the_results": {"notes": ["At Ge, S1, S2 and S3, a coarser mesh of k-points may change the gradient by up to a quarter, or by 0.04 × 10²¹ V/m² where it is small.", "Where the asymmetry is near 1, Vzz's sign and axis say little.", "The remaining notes are on the crystal's structure and ground state.", "The crystal lies 120 meV per atom above another structure of this formula, a measured one (COD 2107098) in space group P2_1/c.", "The ground state's bands, in r²SCAN, touch or overlap only slightly, and that functional can close a real gap."]}, "run_times": {"this_property": ["r²SCAN single point with electric field gradients, 2 runs (16 atoms): 16 s (264 k-points) and 23 s (560 k-points) on 16 vCPUs (Intel Xeon)."]}}